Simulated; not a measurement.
{"what": "The passage of one Y atom through monolayer 1H-MoSe₂ with two Se vacancies, one in each face and as close as they can be.", "series": ["Metals through monolayer 1H-MoSe₂ with two Se vacancies, one in each face and as close as they can be (the metal changes)", "Y through openings in monolayer 1H-MoSe₂ (the opening changes)", "Y through sheets with two chalcogen vacancies, one in each face and as close as they can be (the sheet changes)"], "method": "Plane-wave PAW DFT in our DFT code, with a smooth cutoff about 450 eV, Gaussian smearing of 0.01 eV, a dipole correction and a search for lower electronic states at each minimum and top. Structures, and every value that names no other method, are from r²SCAN+rVV10 on Γ alone, at its own lattice constant. The values of HSE06+rVV10, rev-vdW-DF2, RPBE are single points at those structures, and not their own minima or saddles. HSE06's rVV10 has our DFT code's own fitted damping. RPBE has no dispersion. Each value under energies includes the change that r²SCAN+rVV10 gave on a Γ-centred 3×3 k-mesh. The periodic cell is neutral, with one guest, and the sheet free-standing, with no substrate, metal film or field. Energies are static, with no zero-point or thermal terms, and with collinear spin and no spin–orbit coupling.", "search": "The learned potential PET-MAD-S 1.6 proposed the structures: it dropped the atom on up to ten spots of each face (or of one, where they're alike) and put it at 16 random places in the sheet, all within 2.5 Å of the defect's middle, and relaxed 11 ways through, of which 1 had its minima relaxed in DFT. The minima and tops given here were then relaxed in r²SCAN+rVV10, with every atom free and the cell fixed, the tops by a climbing elastic band. The atom was also dropped into the widest channel in r²SCAN+rVV10 itself. The path is the lowest over all those hops, which may be joined through copies by symmetry. Hops that looked far lower than the highest weren't climbed. No path was tried on which the atom stays behind in place of one of the sheet's, so a lower route may exist. The landings and the path were chosen on the coarser k-mesh. In choosing the deepest minimum, one more within 0.15 eV of the lowest was also compared on the finer one.", "lab_check": "The barriers are unchecked, as we found no measured one for a metal's passage through a known opening. Against related measurements, mostly on supported sheets or bulk crystals, r²SCAN+rVV10 missed two of our marks. Taking a top under the free atom's energy plus 0.3 eV as passable, it gave 4 of 5 reported outcomes (3 of them inferred with DFT's help), but not the only one that was blocked, Au at bilayer silica. For K on graphene it gave a binding 46% (0.46 eV) stronger, and a height just over 7% lower, than those on graphite, against marks of 25% and 7%. It met our marks on 6 bond lengths in graphene's holes (1.2% off on average; 4 are EXAFS fits of N-doped carbon powders) and on adatoms' sites and magnetism (5 of 6 right, but not Co's site).", "known_errors": "The search can miss a lower path or minimum. A second one, with other random starts and twice the effort, moved 5 of 58 random cases' barriers by over 0.1 eV: one down by 0.4 eV (53%), and four up by 8 to 14%. Another learned potential led DFT to a barrier over 0.1 eV lower in 2 of 27 (by 4 to 5%), and to such a deeper minimum in 1 of 28 (by 7% of its binding). Cells about twice as large moved 10 barriers by 0.05 eV on average (1.5% of their mean, but 45% of the smallest), and their binding energies by up to 7%, though the cases that depend most on the k-mesh weren't among them. In 4 cases VASP, on the same structures, differed by up to 0.02 eV in the barrier (at most 8%) and up to 0.13 eV in the binding energy (29% of that one).", "definitions": "A minimum counts if the guest has pulled none of the sheet's atoms from its place and lies within 3.3 Å of the defect's axis, or else only where no other was found. A landing is the lowest such one that an atom dropped from that side relaxed into, which can lie within the sheet, or at which the proposed paths stopped at over 2.2 Å from the middle on that side, if the way from there has the same top. A barrier is the path's top over that landing, so it leaves out the energy to get away again afterwards. The binding energy is the free atom's and the empty sheet's, less that of the deepest minimum that counts, which needn't lie on the path. A height is over the sheet's middle plane, as that lies about the atom. The solid metal is hcp Y.", "empty_sheet": {"cell": "Mo27Se52", "unstrained_lattice_constant_A": 3.304, "faces_are_alike": true, "widest_straight_channel_radius_to_the_nuclei_A": 1.78, "cell_moment_muB": {"r²SCAN+rVV10": 0.0, "HSE06+rVV10": 0.0, "rev-vdW-DF2": 0.0, "RPBE": 0.0}, "highest_filled_and_lowest_empty_level_from_the_upper_vacuum_eV": {"r²SCAN+rVV10": [-5.6, -4.43], "HSE06+rVV10": [-5.84, -4.25]}, "about": "This is the lowest form that was found from starts near the plain cut. One whose atoms have hopped to other sites could be lower.", "largest_move_as_the_opening_relaxed_A": 0.28}, "free_atom_moment_muB": {"r²SCAN+rVV10": 1.0, "HSE06+rVV10": 1.0, "rev-vdW-DF2": 1.0, "RPBE": 1.0}, "outcome": "In r²SCAN+rVV10 the opening holds the atom 3.0 eV more tightly than the perfect sheet does, so getting away costs more than passing.", "energies": {"barrier_from_above_eV": {"r²SCAN+rVV10": 2.58, "HSE06+rVV10": 1.92, "rev-vdW-DF2": 2.77, "RPBE": 2.96}, "binding_energy_eV": {"r²SCAN+rVV10": 5.15, "HSE06+rVV10": 5.46, "rev-vdW-DF2": 4.83, "RPBE": 4.06}, "top_over_the_free_atom_eV": {"r²SCAN+rVV10": -2.57, "HSE06+rVV10": -3.54, "rev-vdW-DF2": -2.06, "RPBE": -1.1}, "deepest_minimum_over_the_solid_metal_eV": {"r²SCAN+rVV10": -0.81}, "top_over_the_solid_metal_eV": {"r²SCAN+rVV10": 1.76}, "deepest_minimum_over_an_adatom_on_the_perfect_sheet_eV": {"r²SCAN+rVV10": -2.99, "HSE06+rVV10": -3.38, "rev-vdW-DF2": -2.79, "RPBE": -2.66}, "top_over_an_adatom_on_the_perfect_sheet_eV": {"r²SCAN+rVV10": -0.41, "HSE06+rVV10": -1.46, "rev-vdW-DF2": -0.02, "RPBE": 0.3}}, "agreement": {"barrier_from_above": "The 4 functionals span 1.04 eV (40% of r²SCAN+rVV10's value), and agree on the sign.", "binding_energy": "The 4 functionals span 1.40 eV (27% of r²SCAN+rVV10's value), and agree on the sign.", "top_over_the_free_atom": "The 4 functionals span 2.44 eV (95% of r²SCAN+rVV10's value), and agree on the sign."}, "rates": {"about": "log₁₀ of the passages a second of an atom at the upper landing, by Arrhenius's law with an assumed, and not calculated, attempt frequency of 10¹³ per second. It leaves out getting away on the far side, and the atom's leaving by easier ways.", "at_100_C": {"r²SCAN+rVV10": -21.8, "HSE06+rVV10": -12.9, "rev-vdW-DF2": -24.4, "RPBE": -27.0, "spread_in_decades": 14.0}, "at_400_C": {"r²SCAN+rVV10": -6.3, "HSE06+rVV10": -1.4, "rev-vdW-DF2": -7.7, "RPBE": -9.2, "spread_in_decades": 7.8}}, "landing_from_above": {"height_A": 2.28, "nearest_neighbours_A": {"Mo": [2.88, 2.88, 2.93], "Se": [3.07, 3.08, 3.25, 3.27]}, "guest_hirshfeld_moment_muB": 0.25, "guest_bader_charge_e": 1.53, "largest_move_of_a_sheet_atom_A": 0.17, "cell_moment_muB": {"r²SCAN+rVV10": 1.0, "HSE06+rVV10": 1.0, "rev-vdW-DF2": 1.0, "RPBE": 1.0}, "highest_filled_and_lowest_empty_level_from_the_upper_vacuum_eV": {"r²SCAN+rVV10": [-4.6, -3.98], "HSE06+rVV10": [-4.88, -3.82]}}, "top_of_the_path": {"height_A": 0.62, "nearest_neighbours_A": {"Mo": [2.7, 2.71, 2.9, 3.36], "Se": [2.87, 3.06, 3.08, 3.29]}, "guest_hirshfeld_moment_muB": 0.14, "guest_bader_charge_e": 1.53, "sheet_bonds_opened": ["Mo–Mo from 2.82 to 5.08 Å", "Mo–Mo from 2.82 to 5.18 Å"], "sheet_bonds_made": ["Mo–Mo from 3.49 to 2.49 Å", "Mo–Mo from 3.49 to 2.48 Å", "Mo–Se from 4.40 to 2.60 Å", "Mo–Se from 4.40 to 2.63 Å"], "largest_move_of_a_sheet_atom_A": 1.96, "cell_moment_muB": {"r²SCAN+rVV10": 1.0, "HSE06+rVV10": 1.0, "rev-vdW-DF2": 1.0, "RPBE": 1.0}, "highest_filled_and_lowest_empty_level_from_the_upper_vacuum_eV": {"r²SCAN+rVV10": [-5.14, -4.42], "HSE06+rVV10": [-5.45, -4.29]}, "energy_of_bending_the_sheet_alone_eV": 3.85}, "path": {"about": "From above to below, in r²SCAN+rVV10, without the finer mesh. Energies count from the landing from above, and the images' include the smearing's entropy.", "steps": [{"minimum_eV": 0.0, "height_A": 2.28, "nearest_neighbours_A": {"Mo": [2.88, 2.88, 2.93], "Se": [3.07, 3.08, 3.25, 3.27]}}, {"hop": "climbed", "top_eV": 2.54, "images_height_A": [2.28, 2.28, 2.07, 1.87, 1.44, 0.62, -0.0], "images_eV": [0.0, 0.03, 0.81, 1.8, 1.92, 2.54, 2.28], "images_cell_moment_muB": [1.0, 1.0, 1.0, 1.0, 1.0, 1.0, 1.0]}, {"minimum_eV": 2.28, "height_A": -0.0, "nearest_neighbours_A": {"Mo": [2.57, 2.62, 2.94, 3.18], "Se": [2.98, 2.98, 3.11, 3.11]}}, {"hop": "a copy of another by symmetry", "top_eV": 2.54, "images_height_A": [0.0, -0.62, -1.44, -1.87, -2.07, -2.28, -2.28], "images_eV": [2.28, 2.54, 1.92, 1.8, 0.81, 0.03, 0.0], "images_cell_moment_muB": [1.0, 1.0, 1.0, 1.0, 1.0, 1.0, 1.0]}, {"minimum_eV": 0.0, "height_A": -2.28, "nearest_neighbours_A": {"Mo": [2.88, 2.88, 2.93], "Se": [3.07, 3.08, 3.25, 3.27]}}], "crosses_this_far_from_the_axis_A": 1.1}, "structures": {"about": "Cartesian positions in Å, from r²SCAN+rVV10, of the guest and of 24 of the sheet's atoms about its way.", "cell": [[14.866, 8.583, 0.0], [-14.866, 8.583, 0.0], [0.0, 0.0, 17.0]], "empty": ["Mo 3.24 -1.87 0.00", "Mo 1.41 0.81 0.00", "Se 3.15 0.02 1.65", "Se 3.15 0.02 -1.65", "Mo 4.89 0.96 0.00", "Mo -1.41 0.81 0.00", "Mo -3.28 3.76 0.00", "Se -1.59 2.72 1.65", "Se -1.59 2.72 -1.65", "Mo 0.00 3.74 0.00", "Se 1.59 2.72 1.65", "Se 1.59 2.72 -1.65", "Mo 3.28 3.76 0.00", "Se 4.94 2.85 1.66", "Se 4.94 2.85 -1.66", "Mo -3.24 -1.87 0.00", "Se -1.56 -2.74 1.65", "Se -1.56 -2.74 -1.65", "Mo 1.62 -4.72 0.00", "Mo 0.00 -1.63 0.00", "Se 1.56 -2.74 1.65", "Se 1.56 -2.74 -1.65", "Se -3.15 0.02 1.65", "Se -3.15 0.02 -1.65"], "landing_from_above": ["Y 0.14 -0.07 2.25", "Mo 3.25 -1.88 -0.01", "Mo 1.50 0.94 -0.08", "Se 3.15 0.03 1.65", "Se 3.22 -0.01 -1.68", "Mo 4.90 0.96 0.00", "Mo -1.45 0.83 -0.04", "Mo -3.26 3.76 0.00", "Se -1.56 2.72 1.64", "Se -1.58 2.77 -1.68", "Mo 0.02 3.79 -0.02", "Se 1.60 2.77 1.65", "Se 1.62 2.84 -1.70", "Mo 3.29 3.79 0.00", "Se 4.94 2.86 1.66", "Se 4.95 2.86 -1.65", "Mo -3.27 -1.91 -0.02", "Se -1.60 -2.77 1.65", "Se -1.65 -2.82 -1.70", "Mo 1.62 -4.72 0.00", "Mo -0.07 -1.76 -0.07", "Se 1.55 -2.74 1.65", "Se 1.61 -2.78 -1.68", "Se -3.14 -0.01 1.64", "Se -3.20 -0.02 -1.68"], "top_of_the_path": ["Y 0.97 0.26 0.66", "Mo 3.41 -1.99 0.08", "Mo 3.10 1.81 0.08", "Se 3.59 -0.08 1.78", "Se 3.38 -0.07 -1.56", "Mo 5.34 0.71 0.03", "Mo -1.82 0.57 -0.04", "Mo -3.24 3.68 -0.01", "Se -1.59 2.56 1.62", "Se -1.57 2.61 -1.62", "Mo -0.02 3.81 0.03", "Se 1.67 3.04 1.77", "Se 1.68 2.98 -1.61", "Mo 3.24 4.28 0.03", "Se 4.91 2.85 1.63", "Se 4.88 2.82 -1.58", "Mo -3.47 -1.99 -0.04", "Se -1.88 -2.91 1.72", "Se -1.84 -2.89 -1.79", "Mo 1.56 -4.63 0.03", "Mo -0.51 -1.91 -0.01", "Se 1.42 -2.59 1.66", "Se 1.47 -2.60 -1.55", "Se -3.41 -0.14 1.68", "Se -3.40 -0.13 -1.77"]}, "run_times": ["relaxation with r²SCAN+rVV10 in our DFT code (3 atoms): 7 s on 8 vCPUs (AMD EPYC).", "starting structures, relaxed by the learned potential PET-MAD-S 1.6 (79 atoms): 41 s on 4 vCPUs (AMD EPYC).", "r²SCAN+rVV10 relaxations in our DFT code, with searches for lower electronic states, 18 runs (79 to 80 atoms): 153 to 495 s each on 16 vCPUs (AMD EPYC, AMD EPYC 9755, Intel Xeon).", "a search for resting places and paths, by the learned potential PET-MAD-S 1.6 (80 atoms): 1,076 s on 8 vCPUs (AMD EPYC).", "r²SCAN+rVV10 climbing elastic band in our DFT code, with a search for lower electronic states at its top (80 atoms): 2,782 s on 16 vCPUs (Intel Xeon).", "single points in our DFT code, with searches for lower electronic states, by r²SCAN+rVV10, rev-vdW-DF2, RPBE, 5 runs (1 to 80 atoms): 77 to 2,790 s each on 16 vCPUs (AMD EPYC, Intel Xeon, Intel Xeon 6975P-C).", "HSE06+rVV10 single point in our DFT code, started from r²SCAN+rVV10's, with searches for lower electronic states, 2 runs (80 atoms): 64 to 78 s each on one H100.", "single points in our DFT code, with searches for lower electronic states, by r²SCAN+rVV10 (79 atoms): 1,112 s on 16 vCPUs (Intel Xeon).", "HSE06+rVV10 single point in our DFT code, started from r²SCAN+rVV10's, with searches for lower electronic states, 2 runs (1 to 79 atoms): 18 to 49 s each on one H200.", "r²SCAN+rVV10 relaxation of the solid metal in our DFT code (2 atoms): 39 s on 8 vCPUs (AMD EPYC)."]}